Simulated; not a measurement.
{"formula": "Li3Sc2HfS6", "space_group": "C2/m", "property": "plasma frequency and Fermi velocity", "method": {"name": "r²SCAN", "program": "The DFT code and BoltzTraP2 26.3.1", "known_error": "In our tests on 28 metals, its plasma frequencies missed the measured ones by 13% in the median and were mostly too high, most of all in the magnets Fe and FeSn, at 1.7 and 2.6 times the measured."}, "notes": ["BoltzTraP2 interpolated the bands from 286 irreducible k-points. The sums over the Fermi surface are at 300 K, without spin–orbit coupling. The plasma frequency is Drude's, unscreened. All electrons are taken to have one mean free path λ, which isn't calculated. Correlations that make electrons heavier are left out."], "structure": {"cell": {"a": 6.332, "b": 10.967, "c": 6.465, "beta": 109.08}, "sites": [["Li", "2a", 0, 0, 0], ["Li", "4g", 0, 0.3338, 0], ["Sc", "4h", 0, 0.1668, 0.5], ["Hf", "2d", 0, 0.5, 0.5], ["S", "4i", 0.2515, 0, 0.7427], ["S", "8j", 0.2459, 0.3353, 0.7434]], "relaxed_in": "r²SCAN", "starting_structure": "a calculated one from the Alexandria database"}, "values": {"plasma_frequency_eV": 2.62, "rms_fermi_velocity_1e5_m_per_s": 3.91, "resistivity_times_mean_free_path_1e-16_ohm_m2": 30.0, "lowest_plasma_frequency_eV": 1.74, "highest_plasma_frequency_eV": 2.99, "resistivity_times_mean_free_path_along_best_axis_1e-16_ohm_m2": 24.0, "resistivity_times_mean_free_path_along_worst_axis_1e-16_ohm_m2": 57.7}, "ground_state": {"method": "r²SCAN", "program": "dft", "energy_above_hull_meV_per_atom": 10, "magnetic_order": "none"}, "notes_on_the_results": {"notes": ["The plasma frequency is 2.99 eV along b, 2.93 along a and 1.74 normal to the ab plane, with a root mean square of 2.62. On their own k-mesh, these sums have 0.30 states per eV and atom at the Fermi level.", "The resistivity times λ is 24.0 × 10⁻¹⁶ Ω m² along b, 24.4 along a and 57.7 normal to the ab plane, with a harmonic mean of 30.0.", "The remaining notes are on the crystal's structure and ground state.", "The ground state's Fermi level lies about 0.6 eV above a gap of about 1.8 eV, with 1 electron between them for every 12 atoms."]}, "run_times": {"this_property": ["r²SCAN single point with band energies, 3 runs (12 atoms, 240 k-points): from 12 s (bands at 107 k-points) to 19 s (bands at 320 k-points) on 16 vCPUs (Intel Xeon), summing to 47 s.", "BoltzTraP2, band interpolation and Boltzmann transport, 2 runs (12 atoms, 3 bands): 2 s (107 irreducible k-points) and 2 s (286 irreducible k-points) on 4 vCPUs (Intel Xeon).", "Together these used 13 vCPU-minutes."]}}